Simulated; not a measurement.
{"formula": "MgBeSe2", "space_group": "I-42d", "property": "doping limits", "method": {"name": "r²SCAN supercells of the charged native defects, at one k-point, corrected for their size, and set against HSE06's band edges", "program": "VASP 6.6.1, with our DFT code for the band edges and the permittivity, and pydefect 0.10.1 for the correction", "known_error": "Where two crystals' limits differed by 0.75 eV or more, the one with the lower value had reached the higher measured carrier density in 26 of 26 p-type pairs, mostly against three oxides, and 36 of 47 n-type ones, and in wide gaps the limits can be too hopeful by 0.7 eV or more."}, "notes": ["The limits are from vacancies of Mg, Be and Se; interstitial Mg, Be and Se; the antisites Se on Mg, Se on Be, Mg on Se and Be on Se. Net charges are in brackets, with any spin. With its electrons paired, each is taken at its usual charges, or, if it has none, at growing charges of both signs, up to one that is too great for it, and beyond 4 only as far as its ions' full charges lead. Unpaired electrons are tried where one of those states has a level for them. A listed state needn't be the defect's stable one anywhere in the gap, and at a high charge may include carriers that the host traps beside it. The supercell has 48 atoms, and its images lie 10.4 Å apart. There, at one mean-value k-point, away from Γ, VASP relaxed 62 defect structures with PBEsol, and then, with r²SCAN, each defect's best at each charge that it held. A relaxation stops, often at its first step in the second functional, once it is predicted to gain under 4 meV more in the first or 8 meV in the second, and that gain is counted. One that runs out of steps may have up to 50 meV left. The size correction (after Kumagai and Oba) uses a static permittivity of 7.5 to 7.7 by axis.", "A limit is the Fermi level at which the first of these native defects costs nothing, and says nothing of whether a dopant dissolves or is shallow.", "The remaining notes are on the crystal's structure and ground state.", "The gap in r²SCAN is typically 20 to 30% too narrow, by our tests."], "structure": {"cell": {"a": 5.644, "c": 10.715}, "sites": [["Mg", "4a", 0, 0, 0], ["Be", "4b", 0, 0, 0.5], ["Se", "8d", 0.2962, 0.25, 0.125]], "relaxed_in": "r²SCAN", "starting_structure": "a calculated one from the Alexandria database"}, "values": {"host_band_gap_eV": 3.65, "p_type_limit_above_valence_band_eV": -0.12, "n_type_limit_below_conduction_band_eV": 0.4, "growth_for_these_limits": "the best for each doping"}, "ground_state": {"method": "r²SCAN", "program": "our DFT code", "energy_above_hull_meV_per_atom": 44, "magnetic_order": "none"}, "notes_on_the_results": {"notes": ["Aligned by the mean electrostatic potential, HSE06's valence-band top lies 0.34 eV below r²SCAN's, and its conduction-band bottom 0.06 eV above r²SCAN's, whose gap is 3.26 eV with the supercell's settings. The chemical potentials are bounded by the crystal's competing phases, calculated in our DFT code with r²SCAN at 0 K. Any lower form of its own formula is ignored. These energies put the crystal 44 meV per atom above its competing phases of other formulas, so it is taken as level with them, which narrows the chemical potentials' range or fixes them.", "p-type limit: −0.12 eV, counted from the valence-band top into the gap, and so inside the band. Only with the Fermi level there would interstitial Be (2+) and Se on Mg (2+) cost nothing. In a gap this wide, the error in that edge leaves it open whether p-type doping is hindered. This is with chemical potentials, counted from the elements at 0 K, of −2.92 eV for Mg, −1.85 eV for Be and −0.02 eV for Se, in equilibrium with solid BeSe from the Materials Project and solid MgSe from the Materials Project.", "In that growth, with the Fermi level at the valence-band top, the formation energies, in the order in which the donors would pin it, are 0.24 eV for interstitial Be (2+), 0.24 eV for Se on Mg (2+), 0.54 eV for Se on Be (2+), 0.65 eV for interstitial Mg (2+), 0.74 eV for the Se vacancy (2+), 0.63 eV for Se on Mg (+, spin 1/2), 2.59 eV for Be on Se (4+), 3.15 eV for Mg on Se (4+), 1.00 eV for Se on Be (+, spin 1/2), 3.31 eV for Be on Se (3+, spin 1/2), 3.79 eV for Mg on Se (3+, spin 1/2), 3.95 eV for Be on Se (2+), 4.25 eV for Mg on Se (2+), 2.51 eV for the Se vacancy (+, spin 1/2), 3.03 eV for interstitial Be (+, spin 1/2), 3.59 eV for interstitial Mg (+, spin 1/2), 6.40 eV for Be on Se (+, spin 1/2) and 6.50 eV for Mg on Se (+, spin 1/2). Interstitial Be (2+) has 4 Se at 2.25 to 2.32 Å.", "n-type limit: 0.40 eV, counted from the conduction-band bottom into the gap. With the Fermi level there, the Mg vacancy (2−) costs nothing. This is with chemical potentials, counted from the elements at 0 K, of −1.07 eV for Mg, 0.00 eV for Be and −1.88 eV for Se, in equilibrium with elemental Be, solid BeSe from the Materials Project and solid MgSe from the Materials Project.", "In that growth, with the Fermi level at the conduction-band bottom, the formation energies, in the order in which the acceptors would pin it, are −0.80 eV for the Mg vacancy (2−), −0.63 eV for the Be vacancy (2−), 2.93 eV for Se on Mg (4−), 3.05 eV for Se on Mg (3−, spin 1/2), 3.62 eV for the Se vacancy (3−, spin 1/2), 4.98 eV for Be on Se (4−), 2.66 eV for the Se vacancy (2−), 1.35 eV for the Mg vacancy (−, spin 1/2), 2.71 eV for Se on Mg (2−), 4.31 eV for Be on Se (3−, spin 1/2), 1.51 eV for the Be vacancy (−, spin 1/2), 3.24 eV for interstitial Se (2−), 3.97 eV for Be on Se (2−), 8.01 eV for Mg on Se (4−), 6.30 eV for Mg on Se (3−, spin 1/2), 5.40 eV for Mg on Se (2−), 2.91 eV for the Se vacancy (−, spin 1/2), 3.57 eV for interstitial Se (−, spin 1/2), 3.73 eV for Se on Mg (−, spin 1/2), 3.75 eV for Be on Se (−, spin 1/2) and 4.96 eV for Mg on Se (−, spin 1/2). Where a defect costs more at a greater charge, by these energies it never takes that charge with the Fermi level in the gap. Around the Mg vacancy (2−), its 4 nearest Se (at first 2.57 Å away) move about 0.05 Å inwards.", "HSE06 often falls short in a gap this wide. DD-RSH-CAM, a hybrid whose exact exchange follows the crystal's screening in r²SCAN, puts the band edges 4.3 eV apart, by our DFT code and without spin–orbit coupling. With its edges in place of HSE06's, the same defects would give a p-type limit of 0.23 eV and an n-type limit of 0.68 eV. In our tests on four oxides and nitrides, published n-type limits lay within about 0.2 eV of DD-RSH-CAM's, and three p-type ones between the two hybrids'.", "Se on Mg (4+), Se on Mg (3+), Se on Be (4+) and Se on Be (3+) are left out, since each doesn't hold that charge here, and takes electrons from the valence band or from distant atoms. Whether a defect holds a charge was tested only in PBEsol or r²SCAN, so a state that is left out might be held with the Fermi level between r²SCAN's band edge and HSE06's. The p-type limit lies beyond r²SCAN's own band edge, so such a state could pin the Fermi level sooner."]}, "run_times": {"this_property": ["Our DFT code, r²SCAN single point (8 atoms, 75 k-points): 3 s on 4 vCPUs (Intel Xeon 6975P-C).", "Our DFT code, HSE06 single point with band energies (8 atoms, 32 k-points, bands at 1 k-point): 23 s on 16 vCPUs (AMD EPYC).", "Our DFT code, r²SCAN single point with band energies (8 atoms, 5×5×5 k-mesh, bands at 4 k-points): 10 s on 4 vCPUs (AMD EPYC).", "Our DFT code, r²SCAN DFPT Γ-point phonons, permittivity and Born charges with their ground state (8 atoms, 75 k-points, further k-points of its own for the field's response): 20 s on 16 vCPUs (AMD EPYC).", "pydefect, finite-size charge corrections, 101 runs: 2 to 4 s each on 4 vCPUs (AMD EPYC), summing to 4.7 min.", "Our DFT code, r²SCAN DFPT permittivity and Born charges with their ground state (8 atoms, 75 k-points, further k-points of its own for the field's response): 27 s on 4 vCPUs (AMD EPYC).", "Our DFT code, RPA@r²SCAN dielectric matrix at one q-point with its ground state (8 atoms, 4 k-points, 712 empty bands, 150 eV screening cutoff): 30 s on 16 vCPUs (AMD EPYC).", "Our DFT code, DD-RSH-CAM single point (8 atoms, 32 k-points): 17 s on 16 vCPUs (AMD EPYC).", "Our DFT code, DD-RSH-CAM's screened stand-in single point with band energies (8 atoms, 32 k-points, bands at 1 k-point): 12 s on 16 vCPUs (Intel Xeon 6975P-C).", "Its runs, timed or not, include those on the perfect crystal, and any on an element, but not those behind its hull of competing phases."]}}